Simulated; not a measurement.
{"formula": "Rb2Sc2NpS6", "space_group": "C2/m", "property": "Mössbauer parameters", "of": {"nucleus": "237Np"}, "method": {"name": "r²SCAN+rVV10", "program": "dft", "known_error": "In our tests its isomer shifts missed 6 measured ones by 6 mm/s on average, of a range of 92."}, "notes": ["The parameters are for atoms at rest. They are calculated with harder PAW data than usual. Velocities are for the γ ray of 59.54 keV. The coupling is eQVzz, for the ground level's tabulated quadrupole moment Q of +3886 mb (Stone, IAEA, INDC(NDS)-0833, 2021).", "The isomer shift is against NpAl₂, from the density at the nucleus by a straight line that is fitted to the measured shifts of 6 sites. So few sites, of which only one is in a metal, make the known error itself unsure. The one of Np(VI) was missed by 16 mm/s when it was left out of the fit. We haven't compared this nucleus's calculated couplings with measured ones.", "Spin–orbit coupling is left out, which can move the gradients at and beside Np. In our tests it moved some heavy elements' by next to nothing, and Bi's in Bi₂Se₃ by over half.", "The gradients are those of the magnetic state, whose order, uneven filling of the orbitals or slight distortion can give a site a gradient or an asymmetry that the structure's symmetry forbids.", "The remaining notes are on the crystal's structure and ground state.", "A partly filled 5f shell has several states in r²SCAN, and a calculation can end in one that is up to 0.1 eV per atom above the lowest, with another gap and another ranking of the magnetic orders.", "The ground state's moments on neptunium are the spins alone, without the orbital moments that spin–orbit coupling brings. The real moments on neptunium, and their order, may be quite different, or they may vanish.", "r²SCAN puts the filled 5f levels of neptunium too high and the empty ones too low, so the real gap may be much wider than r²SCAN's.", "With spin–orbit coupling a gap in r²SCAN+rVV10 is usually too narrow, so it needn't be nearer the real one than the gap without.", "r²SCAN+rVV10 can choose the wrong magnetic order, or give one to a crystal that really has none."], "caution": "The crystal's structure or ground state is in some doubt; see the notes after the results.", "values": {"sites": {"Np": {"isomer_shift_mm_per_s": -5, "quadrupole_coupling_mm_per_s": null}}}, "structure": {"cell": {"a": 6.636, "b": 11.555, "c": 8.056, "beta": 105.95}, "sites": [["Rb", "4g", 0, 0.1662, 0], ["Sc", "4h", 0, 0.3334, 0.5], ["Np", "2c", 0, 0, 0.5], ["S", "4i", 0.282, 0, 0.3159], ["S", "8j", 0.2319, 0.1713, 0.6834]], "relaxed_in": "r²SCAN+rVV10", "starting_structure": "a calculated one from the Alexandria database"}, "ground_state": {"method": "r²SCAN+rVV10", "program": "dft", "energy_above_hull_meV_per_atom": 0, "magnetic_order": "antiferromagnetic", "kind_of_order_is_decided_in_this_method": false}, "notes_on_the_results": {"notes": ["At Np the calculation gives a quadrupole coupling eQVzz of +33.11 mm/s, from Vzz = +16.9 at 57° to its shortest bond (to S) and η = 0.02, with Vzz in 10²¹ V/m².", "No quadrupole coupling is given as a value, since the f shell may be partly filled, and this calculation can't be relied on for which of its orbitals are filled.", "No hyperfine field is given, since at Np it usually comes mostly from the 5f electrons' orbital moment, which needs spin–orbit coupling.", "The remaining notes are on the crystal's structure and ground state.", "The magnetic order is undecided, since the orders that were compared may have ended in different structures or states."]}, "run_times": {"this_property": ["r²SCAN+rVV10 single point with electric field gradients (22 atoms, 90 k-points, spin-polarised, 800 eV cutoff): 48 min on 32 vCPUs (Intel Xeon)."]}}